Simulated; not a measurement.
{"formula": "Sc3Ir4Zn", "space_group": "R-3m", "property": "electric field gradients and quadrupole couplings", "method": {"name": "r²SCAN", "program": "dft", "known_error": "These runs use's own PAW data, which differ from the ground state's."}, "notes": ["The gradients are for atoms at rest. Vzz is the tensor's principal value of largest size. A coupling is the size of eQVzz/h, for the isotope's tabulated quadrupole moment Q (Stone, IAEA, INDC(NDS)-0833, 2021). A site's number counts its element's sites in the structure's order.", "Spin–orbit coupling is left out, which can move the gradients at and beside Ir. In our tests it moved some heavy elements' by next to nothing, and Bi's in Bi₂Se₃ by over half."], "caution": "Some of these results are doubtful; see the notes after them.", "structure": {"cell": {"a": 4.472, "c": 21.842}, "sites": [["Sc", "3a", 0, 0, 0], ["Sc", "6c", 0, 0, 0.246], ["Ir", "6c", 0, 0, 0.1248], ["Ir", "6c", 0, 0, 0.3756], ["Zn", "3b", 0, 0, 0.5]], "relaxed_in": "r²SCAN", "starting_structure": "a guess, made by putting other elements into another crystal's structure, and relaxing or resizing it with learned potentials"}, "values": {"sites": {"Sc1": {"Vzz_1e21_V_per_m2": 0.19, "asymmetry": 0.0, "isotope": "45Sc", "quadrupole_coupling_size_MHz": 0.998, "highest_NQR_line_MHz": 0.214}, "Sc2": {"Vzz_1e21_V_per_m2": 0.26, "asymmetry": 0.0, "isotope": "45Sc", "quadrupole_coupling_size_MHz": 1.4, "highest_NQR_line_MHz": 0.3}, "Ir1": {"Vzz_1e21_V_per_m2": 11.4, "asymmetry": 0.0, "Vzz_axis": "along c (towards a neighbouring Sc)", "isotope": "191Ir", "quadrupole_coupling_size_MHz": 225, "highest_NQR_line_MHz": 113}, "Ir2": {"Vzz_1e21_V_per_m2": -6.86, "asymmetry": 0.0, "Vzz_axis": "along c (along its bonds to Sc and Zn)", "isotope": "191Ir", "quadrupole_coupling_size_MHz": 135, "highest_NQR_line_MHz": 67.7}, "Zn": {"Vzz_1e21_V_per_m2": -0.27, "asymmetry": 0.0, "isotope": "67Zn", "quadrupole_coupling_size_MHz": 0.782, "highest_NQR_line_MHz": 0.235}}}, "ground_state": {"method": "r²SCAN", "program": "dft", "energy_above_hull_meV_per_atom": 14, "magnetic_order": "none"}, "notes_on_the_results": {"notes": ["By Löwdin's projections in the DFT code, Ir1's d orbitals hold 8.24 electrons, and dxy + dx²−y² − (dxz + dyz)/2 − dz² is +0.05, with z along the axis of Vzz; Ir2's d orbitals hold 8.16 electrons, and dxy + dx²−y² − (dxz + dyz)/2 − dz² is −0.03, with z along the axis of Vzz. These counts move charge from anions to cations, so they compare only between sites with like neighbours, and to about 0.03 electron. A positive imbalance makes Vzz more positive, but uneven p orbitals, which aren't counted, often outweigh it.", "The gradient at Ir1 and Ir2 is less sure than the known error says.", "At Sc1, Sc2 and Zn, a coarser mesh of k-points may change the gradient by up to a quarter, or by 0.04 × 10²¹ V/m² where it is small.", "The remaining notes are on the crystal's structure and ground state.", "Another structure of this formula, one from Alexandria in space group P4/mmm, lies 11 meV per atom below the crystal."]}, "run_times": {"this_property": ["r²SCAN single point with electric field gradients (8 atoms, 2,916 k-points): 51 s on 4 vCPUs (Intel Xeon).", "r²SCAN single point with electric field gradients on a coarser k-mesh as a check (8 atoms, 1,372 k-points): 40 s on 4 vCPUs (Intel Xeon).", "r²SCAN single point (8 atoms, 864 k-points): 29 s on 4 vCPUs (AMD EPYC).", "Together these used 8.0 vCPU-minutes."]}}